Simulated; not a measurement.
{"fragment": "CH3CH(CH3)C(CH3)CH3", "formula": "C6H13", "face": "RuAl(100)", "about": "Part of a network of reactions for the thermal atomic layer deposition of RuAl on itself. The slab was cut from the crystal at rev-vdW-DF2's lattice (a = 2.993 Å), and is 8.8 Å thick, with its lowest 57% of atoms held and Al outermost. In rev-vdW-DF2 it had the lowest surface energy of 8 endings of 5 low-index faces that aren't polar, each in its smallest cell, at chemical potentials midway between those of the film's equilibria with its two neighbouring solids. In rev-vdW-DF2's tests of this slab with Cl, CO and an adatom, a finer k-mesh than the energies' moved an energy of adsorption by up to 0.02 eV (0.9%), a wider cell (where the site was the same) by 0.02 eV (0.9%), and more held layers by 0.02 eV (1.2%), where the percentages are of those energies' mean size.", "method": "Plane-wave PAW DFT. rev-vdW-DF2 made the structures and vibrations, from starts that learned potentials proposed, and r²SCAN+rVV10, optB88-vdW and RPBE are single points on those structures. optB88-vdW is close kin to rev-vdW-DF2, so their agreement shows little, and RPBE has no dispersion, so it binds large fragments too weakly. A star marks what is adsorbed. Each fragment is alone in its cell on a clean face, where a film that grows is crowded and rough. Energies are electronic, with no zero-point energy unless they say so. The slab is Al48Ru36, with its lowest 48 atoms held, in a cell of 1.07 nm² by 27.5 Å, with a dipole correction. Its k-mesh is 2×2 shifted for structures and 3×3 for energies, which are extrapolated from a Gaussian smearing of 0.2 eV. Each energy had a search for lower electronic states. rev-vdW-DF2's also tested for a magnet, and the other methods have spin only where it found one. Free molecules and solids were relaxed in rev-vdW-DF2 too, in cells and meshes of their own, and each method has one cutoff for them and the slab. Atoms count as bonded within 1.22 times the sum of their covalent radii plus 0.1 Å, and hollows of different stacking aren't told apart. Wavenumbers are with the slab held still, so by the reduced mass the stretch of a bond to one of its atoms is too low, by up to about half where that atom is much the lighter.", "search": "The learned potential PET-MAD relaxed 112 starts, which were made by docking it at random sites. It then tried 96 changes to the lowest. Another learned potential relaxed 144 more starts. DFT relaxed 4 of the proposed structures.", "known_errors": ["Against 9 binding energies of H, O and small molecules on Ru, Rh and Ir, derived from measurements, the mean absolute error was 0.33 eV (29% of the mean size) in rev-vdW-DF2, 0.49 (43%) in r²SCAN+rVV10, 0.33 (29%) in optB88-vdW and 0.29 (25%) in RPBE. In rev-vdW-DF2, all of them were too strong. RPBE's error is mostly that of NH₃ and two alkanes, which it binds too weakly or not at all. In rev-vdW-DF2, 7 differences between them of over 0.2 eV (0.61 on average) were 25% off, and 100% had the right sign. So rev-vdW-DF2 missed our pass mark (0.2 eV and 25%, with differences under 50% off and 85% right in sign). Trends between faces are barely tested. No measured case had a halogen, a precursor or a large ligand, or was on Mo or a compound.", "A random 75 early fragments were searched again, about three times as hard and from another seed. In rev-vdW-DF2 that found a state over 0.1 eV lower (3% of a mean formation energy) in 6 of them, by at most 0.8 eV. The larger ones among them had had about 50 to 65 starts on PET-MAD, where later ones have 112."], "first_starts_that_became_something_else_on_PET-MAD": {"CH3C(CH3)C(CH3)CH3* + H*": 1}, "formation_energy_eV": {"reaction": "6 CH4(g) → CH3CH(CH3)C(CH3)CH3* + 5.5 H2(g)", "rev-vdW-DF2": 3.18, "r²SCAN+rVV10": 3.74, "optB88-vdW": 3.07, "RPBE": 5.07, "range": "2.00 eV, 53% of their mean size (0.67 eV without RPBE)", "signs": "agree"}, "in_rev-vdW-DF2": {"bonded": "C to 1 Al", "bonds_to_the_slab_Å": {"C5–Al(s)": [2.12]}, "own_bonds_Å": {"C1–C5": 1.54, "C5–C6": 1.54, "C5–C10": 1.56, "C10–C12": 1.53, "C10–C16": 1.53}, "bader_charge_e": -0.89, "bader_charges_e": {"C1": -0.01, "C5": -0.52, "C6": -0.01, "C10": 0.07, "C12": 0.01, "C16": 0.01}, "work_function_eV": {"clean": 3.36, "with_it": 3.44}, "largest_move_of_a_slab_atom_Å": 0.36, "structure_Å": "C1 0.00 0.00 2.85; H2 -0.83 -0.67 2.57; H3 -0.07 0.19 3.94; H4 -0.18 0.98 2.36; C5 1.38 -0.55 2.46; C6 2.39 0.55 2.84; H7 2.11 1.52 2.36; H8 3.43 0.32 2.55; H9 2.38 0.75 3.93; C10 1.67 -1.77 3.39; H11 1.60 -1.37 4.43; C12 0.65 -2.91 3.29; H13 -0.39 -2.57 3.43; H14 0.85 -3.68 4.06; H15 0.72 -3.42 2.31; C16 3.08 -2.36 3.26; H17 3.19 -2.89 2.30; H18 3.87 -1.60 3.34; H19 3.26 -3.11 4.04; Al(s) 1.44 -0.82 0.36"}, "run_times": ["a search for a fragment's poses with the learned potential PET-MAD (103 atoms): 781 s on 16 vCPUs (AMD EPYC).", "relaxations with a learned potential, and not DFT (103 atoms): 31 s on one shared H100.", "rev-vdW-DF2 relaxation of a slab, 5 runs (84 to 103 atoms): 28 to 280 s each on 16 vCPUs (AMD EPYC).", "rev-vdW-DF2 single point on a slab, with a search for lower electronic states, 3 runs (84 to 103 atoms): 16 to 337 s each on 16 vCPUs (AMD EPYC).", "r²SCAN+rVV10 single point on a slab, with a search for lower electronic states, 2 runs (84 to 103 atoms): 105 to 162 s each on 16 vCPUs (AMD EPYC).", "optB88-vdW single point on a slab, with a search for lower electronic states, 2 runs (84 to 103 atoms): 30 to 72 s each on 16 vCPUs (AMD EPYC).", "RPBE single point on a slab, with a search for lower electronic states, 2 runs (84 to 103 atoms): 25 to 48 s each on 16 vCPUs (AMD EPYC).", "rev-vdW-DF2 force constants of an adsorbate by finite differences in the DFT code, 4 runs (103 atoms): 450 to 727 s each on 16 vCPUs (AMD EPYC)."]}